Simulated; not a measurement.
{"formula": "IrPTe", "space_group": "Pbca", "property": "orbital make-up of the electronic states", "method": {"name": "r²SCAN, with Löwdin's projections of the states", "program": "our DFT code", "known_error": "In our tests on 61 crystals, our DFT code and VASP agreed within 0.05 eV on a centre and 1 point on a share nine times in ten, but another choice of orbitals often changes a share by 10 to 60% of itself, and typically moves a centre by 0.1 eV, or by 0.3 for an early metal's d and 0.7 for a metal's p."}, "notes": ["Our DFT code projects the states on free atoms' orbitals, made orthogonal by Löwdin's method, and our own script averages over energy, so counts and shares are approximate.", "A shell's centre is the mean energy of the middle 80% of its filled states, over all its element's atoms, and its marks are the means around their 10% and 90% points. Its count includes its share of the bonds, so a formally empty shell has one too.", "Energies are from the valence-band top, and states are counted down to −12 eV, or −17 for P 3p, Te 5s and Te 5p. A shell may have gaps between its marks, so its centre is a mean and needn't be a level. Weight in a distant band can pull a mark far out, and the centre too.", "The shares of the highest filled and the lowest empty state are means over any states that are degenerate with them. Those within 0.3 eV can differ, since a flatter band nearby can outweigh that state.", "The rest of the states lies in shells that aren't named, such as most elements' outer s, or in no orbital, as between the atoms. Most metals' empty p shells aren't projected on, so their neighbours' counts and shares take in part of that weight.", "These states are calculated without spin–orbit coupling, which would split Ir 5d and Te 5p.", "The remaining notes are on the crystal's structure and ground state.", "A real form can lie above another if it is made at high pressure or temperature. DFT can also misrank two forms, as r²SCAN puts rutile above anatase, and hcp Co above bcc."], "caution": "The crystal's structure or ground state is in some doubt; see the notes after the results.", "values": {"filled_shells": {"Ir 5d": {"electrons_per_atom": 8.0, "centre_eV": -3.03, "lower_mark_eV": -5.7, "upper_mark_eV": -1.3}, "P 3p": {"electrons_per_atom": 3.4, "centre_eV": -4.02, "lower_mark_eV": -7.2, "upper_mark_eV": -1.1}, "Te 5s": {"electrons_per_atom": 1.8, "centre_eV": -11.99, "lower_mark_eV": -13.8, "upper_mark_eV": -6.4}, "Te 5p": {"electrons_per_atom": 4.0, "centre_eV": -3.98, "lower_mark_eV": -7.7, "upper_mark_eV": -0.9}}, "shares_within_0.3_eV_of_the_valence_band_top_percent": {"Te 5p": 37, "Ir 5d": 35, "P 3p": 20, "Te 5s": 1, "the rest": 8}, "shares_within_0.3_eV_of_the_conduction_band_bottom_percent": {"Ir 5d": 42, "Te 5p": 22, "P 3p": 15, "Te 5s": 3, "the rest": 18}, "shares_of_the_highest_filled_state_percent": {"Ir 5d": 40, "Te 5p": 35, "P 3p": 18, "the rest": 7}, "shares_of_the_lowest_empty_state_percent": {"Ir 5d": 46, "Te 5p": 21, "P 3p": 12, "Te 5s": 2, "the rest": 19}}, "structure": {"cell": {"a": 6.069, "b": 6.089, "c": 12.305}, "sites": [["Ir", "8c", 0.0209, 0.174, 0.1418], ["P", "8c", 0.123, 0.5455, 0.1898], ["Te", "8c", 0.1197, 0.2112, 0.9271]], "relaxed_in": "r²SCAN", "starting_structure": "a calculated one from the Materials Project"}, "ground_state": {"method": "r²SCAN", "program": "our DFT code", "energy_above_hull_meV_per_atom": 36, "magnetic_order": "none"}, "notes_on_the_results": {"notes": ["The remaining notes are on the crystal's structure and ground state.", "Another structure of this formula, one built by analogy with a form of IrAsTe, in space group P2_13, lies 28 meV per atom below the crystal.", "Without spin–orbit coupling, a narrow gap in r²SCAN of a compound of Sb, Te, Hg or Tl can be too wide as well as too narrow."]}, "run_times": {"this_property": ["Our DFT code, r²SCAN single point with density of states (24 atoms, 48 k-points, 405-point k-mesh for the density of states): 45 s on 16 vCPUs (AMD EPYC)."]}}